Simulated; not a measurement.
{"formula": "Ta", "space_group": "Im-3m", "property": "dilute substitutional solute", "of": {"solute": "Ca"}, "method": {"name": "r²SCAN supercell, relaxed in a fixed cell and corrected for its strain", "program": "dft", "known_error": "In pure non-magnetic metals, plain r²SCAN missed 22 measured heats of solution by 0.13 eV on average and up to 0.5, 32 changes of volume by 0.6 Å³ and up to 3.8, with transition metals' the worst, and 18 bindings with a vacancy by 0.07 eV and up to 0.2, and all three heats at saturation were 0.3 to 0.7 eV too high."}, "notes": ["One atom of Ca took the place of one of Ta in a supercell of 54 atoms that repeats every 9.9 Å, and the atoms were relaxed in the fixed cell.", "No site between the atoms was calculated. Each relaxation kept its starting symmetry, so a lower form with less would have been missed. Zero-point motion and the entropy of vibrations are left out.", "The values leave out spin–orbit coupling.", "The remaining notes are on the crystal's structure and ground state.", "A real form can lie above another if it is made at high pressure or temperature. DFT can also misrank two forms, as r²SCAN puts rutile above anatase, and hcp Co above bcc."], "caution": "The crystal's structure or ground state is in some doubt; see the notes after the results.", "structure": {"cell": {"a": 3.305}, "sites": [["Ta", "2a", 0, 0, 0]], "relaxed_in": "r²SCAN", "starting_structure": "a measured one from the Crystallography Open Database"}, "values": {"replaces": "Ta", "heat_of_solution_from_its_element_eV": 3.31, "heat_of_solution_at_saturation_eV": 3.31, "change_of_volume_Å3_per_solute_atom": 8.5, "strongest_binding_with_a_neighbouring_vacancy_eV": 0.99}, "ground_state": {"method": "r²SCAN", "program": "dft", "energy_above_hull_meV_per_atom": 9, "magnetic_order": "none"}, "notes_on_the_results": {"notes": ["Its heat of solution is 3.31 eV, counted from fcc Ca (space group Fm-3m). None of the compounds of Ca that were calculated would form first, so the heat at saturation is the same. The higher that is, the less dissolves.", "Relaxing moves the nearest atoms: 14 Ta by 0.09 Å outwards on average. By the cell's stress and the host's bulk modulus, each atom of Ca would swell the crystal by 8.5 Å³, or 47% of a mean atom's volume. For the fixed cell's strain, 0.03 eV has been taken off its energy there. No moment was put on the solute.", "Its binding energy with a vacancy of Ta at 2.86 Å is 0.99 eV, so they attract. There the Ca moves 0.68 Å towards the empty site, which is 24% of the way. With other neighbours it is 0.05 eV for Ta at 3.30 Å. Each is counted from the solute and the vacancy in cells of their own, with every cell corrected for its strain.", "The remaining notes are on the crystal's structure and ground state.", "The crystal lies 9 meV per atom above another structure of this formula, a measured one (COD 2105715) in space group P-42_1m."]}, "run_times": {"this_property": ["Choice of a supercell: 4 s on 16 vCPUs (Intel Xeon).", "r²SCAN single point, 3 runs (1 atom, 6,912 k-points): 4 to 5 s each on 4 vCPUs (AMD EPYC), summing to 14 s.", "r²SCAN single point, 8 runs: from 24 s (54 atoms, 3×3×3 k-mesh, spin-polarised) to 2.0 min (53 atoms, 128 k-points) on 16 vCPUs (AMD EPYC), summing to 7.8 min.", "r²SCAN relaxation in a fixed cell, 8 runs (3×3×3 k-mesh): from 13 s (54 atoms, 3 steps) to 99 s (53 atoms, 12 steps) on 16 vCPUs, summing to 6.0 min.", "Together these used 3.7 vCPU-hours.", "Its runs, timed or not, include those on the perfect crystal, but not any shared ones behind its elements' energies and its competing phases."]}}